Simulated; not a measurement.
{"material": "ZrO2, as a (011) film at 0% biaxial strain", "series": ["ZrO2, in a cell of 32 formula units, as a film at 0% strain: the film's plane changes", "Fluorite oxides, in a cell of 32 formula units, as a (011) film at 0% strain: the host changes", "ZrO2, in a cell of 32 formula units, as a (011) film: the strain changes"], "method": "Plane-wave PAW DFT in our DFT code, with static nuclei, in a neutral periodic cell of 32 formula units, Zr32O64. Structures were searched with the learned potential PET-MAD, which also proposed the steps, and relaxed on r²SCAN+rVV10's forces at the k-point (¼, ¼, ¼). Values in r²SCAN, PBEsol and LDA are each relaxed again in that functional, on its own lattice, and HSE06's are single points on the r²SCAN+rVV10 structures. Energies, gaps and charges are taken on four k-points that include Γ, after a search for lower electronic states, which also tries spin in the main method, and in the others if the gap is narrow. A gap is between the last filled and the first empty level there, a defect's included. The smooth cutoff is centred at 570 eV, or 510 eV in HSE06. The film is a bulk cell with no surfaces, whose plane is held at this strain from the same composition's stress-free polar phase (positive is tensile). It can stretch and shear out of that plane. The polar phase's long axis is a, its polar and spacer layers alternate along b, and its polar axis is c. Space groups are those of the pure oxides. The starting state was tested for a plateau by relaxing its atoms further, towards 0.001 eV/Å, and then its cell if they moved, and any fall of over 0.5 meV per formula unit was kept. The reversed states and any minimum on a route weren't tested so. Coordinations are Hoppe's effective ones, with their weighted bond lengths. Uniform reversal is a climbing elastic band on which the rows of anions along c are held in step, as is the ions' net shift along a and b. The atoms are otherwise free. A barrier is its top over the starting state. That top wasn't tested for a second unstable direction, so a lower way may lie beside it. The polarisation is half the charge that a reversal moves along c, by Berry phases. Those phases, and the images' and the reversed state's energies, are at (¼, ¼, ¼). The steepest slope is the field along c at which the band's own path would run downhill throughout. Nothing is relaxed in a field, so it only estimates the intrinsic coercive field. Real films switch by nuclei and moving walls, at lower fields. The free path holds no atoms, and its barrier depends on the cell's size. It was searched with PET-MAD, on which its way between the saddles rests. The other methods have only the saddle that is highest in the main one.", "known_errors": ["The checks against measurements give mean differences, for r²SCAN+rVV10 unless another method is named. Our marks were set beforehand. A value's is in brackets, and changes between compositions or stresses have to be within 50% of their size, with 80% going the right way.", "The polarisation by the tetragonal route, against spontaneous ones inferred from Y-doped HfO2 films: 12% off on 3 values (mark 20%). This met our marks.", "That polarisation, against √3 times the remanent one of (111) HfO2 films with Ce, Y or Zr: 2.1 times as large on 5 values (mark 20%); the changes are 46% off; 2 of 2 go the right way. This missed our marks. A remanent value counts only the part of a film that is polar and switches.", "The steepest slope of a uniform reversal's energy against its polarisation, on the route where it's least, against the coercive fields along c of (111) HfO2 films with Ce, Y or Zr: 7.7 times as large on 5 values (mark 50%). This missed our marks. Films switch by nuclei and moving walls.", "Barriers have no measured values. Other dopants weren't checked, nor the effects of vacancies or strain.", "VASP's r²SCAN+rVV10 differs by 4% on 22 barriers (of 74 meV per formula unit on average).", "In undoped crystals, on 24 barriers (of 106 meV per formula unit on average), the differences from the RPA are 5% for r²SCAN+rVV10, 7% for r²SCAN, 5% for PBEsol, 9% for LDA and 12% for HSE06.", "The free path is searched twice, the second time harder, and the lower sound one is kept. ", "Our DFT code warns that the Berry phases' mesh is coarse, but 2×2×4 k-points changed 15 polarisations by 0.3% at most.", "Another quasi-random arrangement of the dopants changed 48 uniform barriers by 11% on average, and 37 meV per formula unit at most."], "starting_state": {"r²SCAN+rVV10": {"a_b_c_A": [5.271, 5.061, 5.083], "volume_per_cation_site_A3": 33.9, "by_element": {"Zr": {"coordination": 6.8, "bond_A": 2.147, "bader_charge_e": 2.69}, "O": {"coordination": 3.4, "bond_A": 2.145, "bader_charge_e": -1.35}}, "mean_anion_shifts_from_fluorite_A": {"tetragonal_along_a": 0.358, "polar_along_c": 0.288, "antipolar_along_c": 0.281}, "mean_stress_in_the_plane_GPa": -0.1}, "gap_eV": {"r²SCAN+rVV10": 4.4, "HSE06": 5.52}}, "uniform_reversal": {"by the tetragonal structure": {"motion": "The threefold oxygens go back through their fluorite sites, and the same layers end polar.", "barrier_meV_per_formula_unit": {"r²SCAN+rVV10": 43.4, "r²SCAN": 41.7, "PBEsol": 43.2, "LDA": 41.8, "HSE06": 42.1}, "polarisation_uC_per_cm2": {"r²SCAN+rVV10": 53.7, "r²SCAN": 51.7, "PBEsol": 54.5, "LDA": 56.4}, "steepest_slope_as_a_field_there_and_back_MV_per_cm": {"r²SCAN+rVV10": [10.7, 10.8], "r²SCAN": [10.3, 10.4], "PBEsol": [10.6, 10.7], "LDA": [11.0, 11.0]}, "reversed_state's_energy_meV_per_formula_unit": {"r²SCAN+rVV10": 0.0, "r²SCAN": 0.0, "PBEsol": 0.0, "LDA": 0.0}, "r²SCAN+rVV10": {"tetragonal_minimum": "yes", "polarisation_normal_to_the_film_uC_per_cm2": 37.9, "anions'_mean_travel_against_the_cations_A": 0.576, "effective_charge_of_an_anion_over_that_travel_e": -1.97, "images": {"charge_switched_uC_per_cm2": [0.0, 7.3, 14.4, 21.9, 30.4, 40.1, 53.7, 67.2, 77.0, 85.4, 93.0, 100.1, 107.3], "energy_meV_per_formula_unit": [0.0, 7.0, 22.4, 37.3, 43.4, 38.3, 32.1, 38.3, 43.4, 37.2, 22.3, 6.9, 0.0], "largest_force_left_eV_per_A": 0.04}}, "top": {"r²SCAN+rVV10": {"a_b_c_A": [5.271, 5.081, 5.087], "angles_deg": [89.7, 90.0, 90.0], "volume_per_cation_site_A3": 34.06, "by_element": {"Zr": {"coordination": 6.3, "bond_A": 2.135, "bader_charge_e": 2.69}, "O": {"coordination": 3.1, "bond_A": 2.135, "bader_charge_e": -1.35}}, "mean_anion_shifts_from_fluorite_A": {"tetragonal_along_a": 0.311, "polar_along_c": -0.118, "antipolar_along_c": -0.087}, "mean_stress_in_the_plane_GPa": 0.3}, "gap_eV": {"r²SCAN+rVV10": 4.72, "HSE06": 5.85}}}, "with the layers changing roles": {"motion": "The spacer layers turn polar as the polar ones turn into spacers. Halfway is the Pbcn structure, or the tetragonal one where the antipolar shift vanishes.", "barrier_meV_per_formula_unit": {"r²SCAN+rVV10": 43.4, "r²SCAN": 41.7, "PBEsol": 43.2, "LDA": 41.8, "HSE06": 42.2}, "polarisation_uC_per_cm2": {"r²SCAN+rVV10": 53.7, "r²SCAN": 51.7, "PBEsol": 54.5, "LDA": 56.4}, "steepest_slope_as_a_field_there_and_back_MV_per_cm": {"r²SCAN+rVV10": [10.4, 10.4], "r²SCAN": [9.7, 9.7], "PBEsol": [10.2, 10.2], "LDA": [10.7, 10.7]}, "reversed_state's_energy_meV_per_formula_unit": {"r²SCAN+rVV10": 0.0, "r²SCAN": 0.0, "PBEsol": 0.0, "LDA": 0.0}, "antipolar_shift_near_halfway_A": {"r²SCAN+rVV10": 0.0, "r²SCAN": 0.0, "PBEsol": 0.0, "LDA": 0.0}, "r²SCAN+rVV10": {"polarisation_normal_to_the_film_uC_per_cm2": 37.9, "anions'_mean_travel_against_the_cations_A": 0.576, "effective_charge_of_an_anion_over_that_travel_e": -1.97, "images": {"charge_switched_uC_per_cm2": [0.0, 13.4, 30.5, 37.3, 45.4, 51.4, 53.2, 55.5, 61.5, 69.9, 76.9, 94.0, 107.4], "energy_meV_per_formula_unit": [0.0, 20.0, 43.4, 40.7, 34.6, 32.3, 32.1, 32.2, 34.3, 40.6, 43.4, 19.8, 0.0], "largest_force_left_eV_per_A": 0.02}}, "top": {"r²SCAN+rVV10": {"a_b_c_A": [5.271, 5.081, 5.088], "angles_deg": [89.7, 90.0, 90.0], "volume_per_cation_site_A3": 34.06, "by_element": {"Zr": {"coordination": 6.3, "bond_A": 2.135, "bader_charge_e": 2.69}, "O": {"coordination": 3.1, "bond_A": 2.135, "bader_charge_e": -1.35}}, "mean_anion_shifts_from_fluorite_A": {"tetragonal_along_a": 0.311, "polar_along_c": 0.117, "antipolar_along_c": 0.087}, "mean_stress_in_the_plane_GPa": 0.3}, "gap_eV": {"r²SCAN+rVV10": 4.72, "HSE06": 5.85}}}, "across the cation planes": {"motion": "The threefold oxygens go on through a plane of cations, by the Pbcm structure. That moves charge the opposite way to the other two routes.", "barrier_meV_per_formula_unit": {"r²SCAN+rVV10": 132.3, "r²SCAN": 144.7, "PBEsol": 137.8, "LDA": 135.8, "HSE06": 165.3}, "polarisation_uC_per_cm2": {"r²SCAN+rVV10": 66.5, "r²SCAN": 67.8, "PBEsol": 66.2, "LDA": 66.1}, "steepest_slope_as_a_field_there_and_back_MV_per_cm": {"r²SCAN+rVV10": [14.0, 13.9], "r²SCAN": [14.7, 14.7], "PBEsol": [14.7, 14.7], "LDA": [15.0, 15.0]}, "reversed_state's_energy_meV_per_formula_unit": {"r²SCAN+rVV10": 0.0, "r²SCAN": 0.0, "PBEsol": 0.0, "LDA": 0.0}, "r²SCAN+rVV10": {"polarisation_normal_to_the_film_uC_per_cm2": 46.9, "anions'_mean_travel_against_the_cations_A": 0.694, "effective_charge_of_an_anion_over_that_travel_e": -2.02, "images": {"charge_switched_uC_per_cm2": [0.0, 8.5, 19.5, 33.5, 49.4, 66.5, 83.5, 99.4, 113.4, 124.4, 132.9], "energy_meV_per_formula_unit": [0.0, 8.1, 34.4, 75.4, 115.2, 132.1, 115.3, 75.6, 34.5, 8.2, 0.0], "largest_force_left_eV_per_A": 0.04}}, "top": {"r²SCAN+rVV10": {"a_b_c_A": [5.271, 5.029, 4.995], "angles_deg": [91.4, 90.0, 90.0], "volume_per_cation_site_A3": 33.09, "by_element": {"Zr": {"coordination": 6.1, "bond_A": 2.125, "bader_charge_e": 2.68}, "O": {"coordination": 3.0, "bond_A": 2.111, "bader_charge_e": -1.34}}, "mean_anion_shifts_from_fluorite_A": {"tetragonal_along_a": 0.37, "polar_along_c": 0.624, "antipolar_along_c": 0.624}, "mean_stress_in_the_plane_GPa": 0.0}, "gap_eV": {"r²SCAN+rVV10": 4.52, "HSE06": 5.57}}}}, "easiest_uniform_route": {"r²SCAN+rVV10": "by the tetragonal structure or with the layers changing roles (within 2 meV)", "r²SCAN": "by the tetragonal structure or with the layers changing roles (within 2 meV)", "PBEsol": "by the tetragonal structure or with the layers changing roles (within 2 meV)", "LDA": "by the tetragonal structure or with the layers changing roles (within 2 meV)", "HSE06": "by the tetragonal structure or with the layers changing roles (within 2 meV)"}, "lowest_free_path_found": {"search": "PET-MAD relaxed 14 paths, towards 3 reversed states. The one that was kept, by its r²SCAN+rVV10 top, began as the route with the layers changing roles, taken as a moving front. It has 2 high summits in PET-MAD, of which r²SCAN+rVV10 refined 1.", "barrier_meV_per_formula_unit": {"r²SCAN+rVV10": 43.2, "r²SCAN": 41.6, "PBEsol": 43.1, "LDA": 41.7, "HSE06": 42.0}, "r²SCAN+rVV10": {"barrier_eV_per_cell": 1.38, "barrier_over_the_lowest_uniform_one": 1.0, "rows_of_oxygen_at_the_top": {"under a fifth of the way": 8, "on their way": 8, "over four fifths of the way": 0}}, "top": {"r²SCAN+rVV10": {"a_b_c_A": [5.271, 5.083, 5.091], "angles_deg": [89.7, 90.0, 90.0], "volume_per_cation_site_A3": 34.09, "by_element": {"Zr": {"coordination": 6.3, "bond_A": 2.135, "bader_charge_e": 2.69}, "O": {"coordination": 3.2, "bond_A": 2.135, "bader_charge_e": -1.35}}, "mean_anion_shifts_from_fluorite_A": {"tetragonal_along_a": 0.312, "polar_along_c": 0.121, "antipolar_along_c": 0.09}, "mean_stress_in_the_plane_GPa": 0.6}, "gap_eV": {"r²SCAN+rVV10": 4.72, "HSE06": 5.85}}}, "changes": {"from": "ZrO2, stress-free", "the barrier to uniform reversal by the tetragonal structure, in meV per formula unit": {"r²SCAN+rVV10": 1.2, "r²SCAN": 0.9, "PBEsol": 1.7, "LDA": 2.8, "HSE06": 1.0, "methods_agree_on_the_sign": "too close to tell"}, "the barrier to uniform reversal with the layers changing roles, in meV per formula unit": "Not compared, as the two cases' bands pass by different structures halfway.", "the barrier to uniform reversal across the cation planes, in meV per formula unit": {"r²SCAN+rVV10": 3.2, "r²SCAN": 2.3, "PBEsol": 3.0, "LDA": 5.1, "HSE06": 1.5, "methods_agree_on_the_sign": "too close to tell"}, "the barrier on the lowest free path found, in meV per formula unit": {"r²SCAN+rVV10": 1.0, "r²SCAN": 0.8, "PBEsol": 1.5, "LDA": 3.4, "HSE06": 1.1, "methods_agree_on_the_sign": "too close to tell", "note": "The two paths lead to different reversed states, by different routes, which the methods can rank differently. The two paths differ in kind, as only one has its rows in step at its top."}, "the polarisation that reverses by the tetragonal structure, in μC/cm²": {"r²SCAN+rVV10": 0.0, "r²SCAN": 0.0, "PBEsol": 0.0, "LDA": 0.0, "methods_agree_on_the_sign": "too close to tell"}, "the polarisation that reverses across the cation planes, in μC/cm²": {"r²SCAN+rVV10": 0.0, "r²SCAN": 0.0, "PBEsol": 0.0, "LDA": 0.0, "methods_agree_on_the_sign": "too close to tell"}}, "r²SCAN+rVV10_structure_at_the_top_by_the_tetragonal_structure": {"cell_A": [[10.541, 0.0, 0.0], [0.0, 10.162, 0.009], [0.0, 0.04, 10.175]], "fractional_positions": {"Zr": "0.9935 0.0027 0.0266; 0.9935 0.0027 0.5266; 0.0060 0.2472 0.2766; 0.0060 0.2472 0.7766; 0.9936 0.5027 0.0266; 0.9936 0.5027 0.5266; 0.0060 0.7472 0.2766; 0.0060 0.7472 0.7766; 0.2564 0.0028 0.2766; 0.2564 0.0028 0.7766; 0.2439 0.2472 0.0266; 0.2439 0.2472 0.5266; 0.2564 0.5028 0.2766; 0.2564 0.5028 0.7766; 0.2439 0.7472 0.0266; 0.2439 0.7472 0.5266; 0.4935 0.0028 0.0266; 0.4935 0.0028 0.5266; 0.5061 0.2473 0.2766; 0.5061 0.2473 0.7766; 0.4935 0.5028 0.0266; 0.4935 0.5028 0.5266; 0.5060 0.7473 0.2766; 0.5060 0.7473 0.7766; 0.7564 0.0027 0.2766; 0.7564 0.0027 0.7766; 0.7439 0.2472 0.0266; 0.7439 0.2472 0.5266; 0.7564 0.5027 0.2766; 0.7564 0.5027 0.7766; 0.7439 0.7472 0.0266; 0.7439 0.7472 0.5266", "O": "0.1476 0.1176 0.1486; 0.1024 0.1176 0.3986; 0.1476 0.1176 0.6486; 0.1024 0.1176 0.8986; 0.0887 0.3623 0.1314; 0.1612 0.3624 0.3815; 0.0887 0.3623 0.6314; 0.1612 0.3624 0.8815; 0.1476 0.6176 0.1486; 0.1024 0.6176 0.3986; 0.1476 0.6176 0.6486; 0.1024 0.6176 0.8986; 0.0887 0.8623 0.1314; 0.1613 0.8624 0.3815; 0.0887 0.8623 0.6314; 0.1613 0.8624 0.8815; 0.3978 0.1324 0.1486; 0.3522 0.1324 0.3986; 0.3978 0.1324 0.6486; 0.3522 0.1324 0.8986; 0.3385 0.3877 0.1314; 0.4114 0.3877 0.3814; 0.3385 0.3877 0.6314; 0.4114 0.3877 0.8814; 0.3978 0.6324 0.1486; 0.3522 0.6324 0.3986; 0.3978 0.6324 0.6486; 0.3522 0.6324 0.8986; 0.3385 0.8877 0.1315; 0.4114 0.8877 0.3814; 0.3385 0.8877 0.6314; 0.4114 0.8877 0.8814; 0.6476 0.1176 0.1486; 0.6024 0.1176 0.3986; 0.6476 0.1176 0.6486; 0.6024 0.1176 0.8986; 0.5887 0.3623 0.1314; 0.6613 0.3623 0.3815; 0.5887 0.3623 0.6314; 0.6613 0.3623 0.8815; 0.6476 0.6176 0.1486; 0.6024 0.6176 0.3986; 0.6476 0.6176 0.6486; 0.6024 0.6176 0.8986; 0.5887 0.8623 0.1314; 0.6613 0.8624 0.3815; 0.5887 0.8623 0.6314; 0.6613 0.8624 0.8815; 0.8978 0.1324 0.1486; 0.8522 0.1324 0.3986; 0.8978 0.1324 0.6486; 0.8522 0.1324 0.8986; 0.8385 0.3877 0.1314; 0.9114 0.3877 0.3814; 0.8385 0.3877 0.6314; 0.9114 0.3877 0.8814; 0.8978 0.6324 0.1486; 0.8522 0.6324 0.3986; 0.8978 0.6324 0.6486; 0.8522 0.6324 0.8986; 0.8385 0.8877 0.1314; 0.9114 0.8877 0.3814; 0.8385 0.8877 0.6314; 0.9114 0.8877 0.8814"}}, "run_times": ["tighter r²SCAN+rVV10 relaxations of the phases in our DFT code, 6 runs (96 atoms): 43 to 64 s each on 8 vCPUs (AMD EPYC, AMD EPYC 9755).", "one route's r²SCAN+rVV10 relaxations and elastic bands in our DFT code, with starts and steps from PET-MAD, 3 runs (96 atoms): 490 to 625 s each on 8 vCPUs (AMD EPYC 9755).", "a search for paths with PET-MAD, and its r²SCAN+rVV10 saddles in our DFT code, 2 runs (96 atoms): 837 to 1,362 s each on 16 vCPUs (AMD EPYC 9755, Intel Xeon Platinum 8488C).", "r²SCAN+rVV10 single points in our DFT code, with a search for lower electronic states and Bader charges (96 atoms): 1,432 s on 8 vCPUs (AMD EPYC 9755).", "the phases, bands and saddle relaxed again in r²SCAN, in our DFT code, with steps from PET-MAD (96 atoms): 1,829 s on 8 vCPUs (AMD EPYC 9755).", "tighter r²SCAN relaxations of the phases in our DFT code (96 atoms): 169 s on 8 vCPUs (AMD EPYC 9755).", "r²SCAN single points in our DFT code, with a search for lower electronic states (96 atoms): 677 s on 8 vCPUs (AMD EPYC 9755).", "the phases, bands and saddle relaxed again in PBEsol, in our DFT code, with steps from PET-MAD (96 atoms): 855 s on 8 vCPUs (AMD EPYC 9755).", "tighter PBEsol relaxations of the phases in our DFT code (96 atoms): 149 s on 8 vCPUs (AMD EPYC 9755).", "PBEsol single points in our DFT code, with a search for lower electronic states (96 atoms): 206 s on 8 vCPUs (AMD EPYC 9755).", "the phases, bands and saddle relaxed again in LDA, in our DFT code, with steps from PET-MAD (96 atoms): 1,079 s on 8 vCPUs (AMD EPYC 9755).", "tighter LDA relaxations of the phases in our DFT code (96 atoms): 145 s on 8 vCPUs (AMD EPYC 9755).", "LDA single points in our DFT code, with a search for lower electronic states (96 atoms): 139 s on 8 vCPUs (AMD EPYC 9755).", "HSE06 single points in our DFT code, with a search for lower electronic states (96 atoms): 54 s on one H100.", "r²SCAN+rVV10 single points in our DFT code, with a search for lower electronic states and Berry phases (96 atoms): 1,571 s on 8 vCPUs (AMD EPYC 9755).", "r²SCAN single points in our DFT code, with a search for lower electronic states and Berry phases (96 atoms): 1,664 s on 8 vCPUs (AMD EPYC 9755).", "PBEsol single points in our DFT code, with a search for lower electronic states and Berry phases (96 atoms): 388 s on 8 vCPUs (AMD EPYC 9755).", "LDA single points in our DFT code, with a search for lower electronic states and Berry phases (96 atoms): 463 s on 8 vCPUs (AMD EPYC 9755)."]}